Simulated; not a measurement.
{"material": "amorphous Ga₀.₈Al₀.₂O₁.₅ on monolayer MoTe₂", "family": "amorphous insulators on monolayer channels", "design": {"channel": "MoTe2", "host": "Ga", "guest": "Al", "share": 0.2, "nitrogen": 0}, "what": "one cell of amorphous Ga₀.₈Al₀.₂O₁.₅", "formula": "Al10Ga40O75", "method": "Quenched from the melt with the learned potential PET-MAD, which also gave the vibrations, and relaxed with its cell in r²SCAN (our DFT code). The gap with vibrations is from one snapshot, so its difference from the gap at rest is noisy. A gap is at Γ. It passes over one filled level for every 20 anions, and up to as many empty ones that are spread over fewer than ten atoms. The optical permittivity is from r²SCAN in VASP.", "check_against_measurements": {"summary": "This method failed its check, against 20 barriers for holes by photoemission on MoS₂ and WS₂ of one or more layers. A change of insulator was 1.31 eV off (root mean square), where 0.5 was allowed and predicting no change gives 1.28. The values were 1.0 eV off, and the worst, one each of TiO₂ and ZnO, 2.5 eV. Three changes of channel on silica were 0.95 eV off, against 0.57. Six conduction edges by internal photoemission were from 0.4 eV too low to 1.4 eV too high. These figures are from before hydrogen was tethered to the anions in the melt. The channel's gap, which the barrier for electrons subtracts, is unchecked, as are the density, the permittivity and the bonds.", "properties": {}}, "caveats": ["By our own rule, a cell is partly crystallised if its cations' strongest Bragg peak is over half a perfect crystal's. Glassy ones have 0.15 to 0.4 of it, and some lie between.", "The hybrid's gaps of these glasses can miss those of real films by about 2 eV either way. Silica's is 9.9 eV against a measured 8.9 (Afanas'ev and Stesmans, 2000)."], "quench_ps": 15.0, "partly_crystallised": false, "density_g_cm3": 4.46, "optical_permittivity_zz": 3.196, "gap_ev": {"r2scan": 2.759, "hse06": 3.918, "dielectric_dependent_pbe0": 5.295, "dielectric_dependent_pbe0_with_vibrations": 4.993}, "cations": {"Al": {"anions_around": 4.2, "median_bond_angstrom": 1.77}, "Ga": {"anions_around": 4.3, "median_bond_angstrom": 1.876}}, "largest_force_left_ev_angstrom": 0.034, "structure_from_learned_potential": {"lattice_angstrom": [[11.662, 0.0, 0.0], [0.0, 11.662, 0.0], [0.0, 0.0, 11.662]], "sites_fractional": [["O", 0.4729, 0.7885, 0.2818], ["O", 0.983, 0.4332, 0.9378], ["O", 0.1999, 0.5075, 0.2905], ["O", 0.3656, 0.309, 0.6141], ["Ga", 0.0849, 0.3424, 0.8474], ["Ga", 0.044, 0.1428, 0.0162], ["Al", 0.2084, 0.5867, 0.416], ["Ga", 0.0034, 0.5922, 0.9668], ["O", 0.197, 0.8109, 0.9764], ["O", 0.1267, 0.1073, 0.5363], ["Ga", 0.5922, 0.8358, 0.192], ["Ga", 0.8319, 0.4645, 0.2656], ["Ga", 0.8788, 0.3598, 0.032], ["O", 0.4692, 0.9396, 0.4506], ["O", 0.1603, 0.4525, 0.7598], ["O", 0.6441, 0.1225, 0.0038], ["O", 0.5064, 0.0695, 0.2177], ["Al", 0.6607, 0.5995, 0.829], ["Ga", 0.2236, 0.5381, 0.1158], ["Al", 0.3723, 0.1807, 0.6943], ["O", 0.3998, 0.3218, 0.9215], ["Ga", 0.8628, 0.2055, 0.6754], ["Ga", 0.4114, 0.4744, 0.8842], ["Al", 0.7848, 0.1317, 0.3997], ["O", 0.2735, 0.9637, 0.1592], ["Ga", 0.4081, 0.0124, 0.0974], ["Ga", 0.4199, 0.7895, 0.4388], ["Ga", 0.5384, 0.076, 0.8835], ["O", 0.3555, 0.0628, 0.6023], ["O", 0.945, 0.8995, 0.9085], ["O", 0.8279, 0.0016, 0.4638], ["O", 0.2916, 0.3986, 0.1378], ["O", 0.0136, 0.9047, 0.4968], ["Ga", 0.4584, 0.3085, 0.4785], ["O", 0.3918, 0.5282, 0.7384], ["Ga", 0.0997, 0.1058, 0.7015], ["O", 0.3094, 0.0811, 0.3503], ["O", 0.9718, 0.582, 0.6315], ["Ga", 0.6382, 0.4087, 0.0205], ["Ga", 0.5845, 0.8113, 0.9444], ["O", 0.7342, 0.5121, 0.5751], ["O", 0.6276, 0.6315, 0.4088], ["O", 0.0195, 0.6744, 0.8318], ["Ga", 0.2639, 0.1533, 0.9302], ["Ga", 0.4927, 0.9761, 0.6111], ["Ga", 0.8464, 0.4995, 0.6909], ["Ga", 0.1086, 0.8217, 0.4055], ["O", 0.5275, 0.4519, 0.4932], ["Ga", 0.6231, 0.1657, 0.162], ["O", 0.3943, 0.0548, 0.9425], ["O", 0.013, 0.2218, 0.7767], ["O", 0.8824, 0.6863, 0.0025], ["O", 0.7713, 0.1229, 0.7875], ["O", 0.2428, 0.1753, 0.7714], ["O", 0.8798, 0.3565, 0.6414], ["O", 0.9452, 0.0776, 0.6374], ["O", 0.3124, 0.6856, 0.3703], ["O", 0.7451, 0.3222, 0.9435], ["Ga", 0.2539, 0.0354, 0.4876], ["O", 0.5547, 0.3112, 0.1177], ["Ga", 0.2185, 0.1144, 0.2203], ["Ga", 0.3992, 0.3063, 0.0787], ["Ga", 0.1072, 0.6041, 0.7148], ["O", 0.5675, 0.5107, 0.923], ["O", 0.7627, 0.4795, 0.0956], ["O", 0.7643, 0.2265, 0.5174], ["O", 0.8204, 0.6259, 0.2489], ["Al", 0.4006, 0.6631, 0.2467], ["O", 0.1474, 0.2633, 0.9721], ["O", 0.5877, 0.6269, 0.7029], ["O", 0.5051, 0.1386, 0.7469], ["O", 0.4523, 0.7328, 0.8804], ["O", 0.2321, 0.7038, 0.7111], ["O", 0.3062, 0.6967, 0.1313], ["Ga", 0.8602, 0.8711, 0.5476], ["O", 0.907, 0.4665, 0.4116], ["O", 0.7341, 0.1563, 0.2629], ["O", 0.2152, 0.5132, 0.5423], ["Ga", 0.7278, 0.9684, 0.74], ["Al", 0.7676, 0.1733, 0.9295], ["O", 0.8443, 0.7304, 0.474], ["O", 0.483, 0.543, 0.2258], ["Al", 0.5923, 0.583, 0.5541], ["O", 0.8355, 0.8544, 0.7045], ["O", 0.1421, 0.0421, 0.9506], ["O", 0.1626, 0.2582, 0.2952], ["O", 0.4043, 0.8567, 0.6856], ["Ga", 0.2888, 0.4426, 0.6543], ["Ga", 0.7838, 0.3817, 0.4935], ["Al", 0.2606, 0.3708, 0.2854], ["O", 0.8979, 0.1917, 0.0057], ["Ga", 0.0083, 0.237, 0.2647], ["Al", 0.4633, 0.0686, 0.3654], ["Ga", 0.4356, 0.6934, 0.7084], ["Ga", 0.9453, 0.6049, 0.4778], ["O", 0.6215, 0.9442, 0.8583], ["O", 0.0884, 0.6008, 0.0928], ["O", 0.7035, 0.4034, 0.3389], ["Ga", 0.2464, 0.8526, 0.6615], ["Ga", 0.5701, 0.4911, 0.3412], ["O", 0.4622, 0.6835, 0.5474], ["O", 0.6435, 0.96, 0.6124], ["Ga", 0.3193, 0.711, 0.9599], ["O", 0.635, 0.7219, 0.0837], ["O", 0.2417, 0.872, 0.4965], ["O", 0.5151, 0.8973, 0.0662], ["O", 0.2979, 0.5552, 0.9625], ["O", 0.7931, 0.5358, 0.8263], ["Al", 0.9813, 0.0568, 0.4907], ["Ga", 0.0964, 0.9029, 0.8866], ["O", 0.3895, 0.3385, 0.344], ["O", 0.9418, 0.1623, 0.3833], ["O", 0.7066, 0.738, 0.8706], ["Ga", 0.7424, 0.7223, 0.3532], ["O", 0.1445, 0.9467, 0.7377], ["O", 0.5221, 0.1693, 0.456], ["Ga", 0.8716, 0.7705, 0.8563], ["Ga", 0.1971, 0.8262, 0.1408], ["Ga", 0.7706, 0.6467, 0.0989], ["O", 0.3218, 0.1698, 0.1057], ["O", 0.0633, 0.1155, 0.1704], ["O", 0.7135, 0.8552, 0.2818], ["O", 0.0828, 0.6691, 0.4349], ["O", 0.9255, 0.3532, 0.1893], ["O", 0.0991, 0.8415, 0.255]]}, "structure_after_r2scan": {"lattice_angstrom": [[11.625, -0.008, -0.049], [-0.008, 11.584, 0.216], [-0.049, 0.216, 11.78]], "sites_fractional": [["O", 0.4751, 0.7908, 0.2792], ["O", 0.983, 0.4332, 0.9371], ["O", 0.2004, 0.5098, 0.2855], ["O", 0.369, 0.3093, 0.6136], ["Ga", 0.0813, 0.3431, 0.8459], ["Ga", 0.0462, 0.1423, 0.0178], ["Al", 0.2085, 0.5849, 0.4103], ["Ga", 0.0024, 0.5917, 0.9678], ["O", 0.1953, 0.8128, 0.9789], ["O", 0.1288, 0.1088, 0.5383], ["Ga", 0.5941, 0.8378, 0.1879], ["Ga", 0.8353, 0.4628, 0.2674], ["Ga", 0.8778, 0.3602, 0.0334], ["O", 0.4714, 0.9373, 0.4496], ["O", 0.1577, 0.4527, 0.7549], ["O", 0.6478, 0.1197, 0.0072], ["O", 0.5094, 0.0644, 0.2184], ["Al", 0.6582, 0.6006, 0.8279], ["Ga", 0.2232, 0.5381, 0.117], ["Al", 0.3773, 0.1807, 0.6962], ["O", 0.3909, 0.3225, 0.9255], ["Ga", 0.8644, 0.2041, 0.677], ["Ga", 0.4051, 0.4761, 0.8851], ["Al", 0.785, 0.1345, 0.4023], ["O", 0.2729, 0.9603, 0.1651], ["Ga", 0.4059, 0.012, 0.0998], ["Ga", 0.4209, 0.7882, 0.4327], ["Ga", 0.5389, 0.0786, 0.8884], ["O", 0.3623, 0.0641, 0.6046], ["O", 0.9421, 0.9004, 0.9042], ["O", 0.8263, 0.002, 0.4683], ["O", 0.2901, 0.3966, 0.1404], ["O", 0.0141, 0.9033, 0.4993], ["Ga", 0.4598, 0.3074, 0.4797], ["O", 0.386, 0.5282, 0.7377], ["Ga", 0.1023, 0.1075, 0.7022], ["O", 0.3127, 0.0813, 0.3515], ["O", 0.9692, 0.5829, 0.6335], ["Ga", 0.6374, 0.4079, 0.0194], ["Ga", 0.5809, 0.8103, 0.9445], ["O", 0.7346, 0.5146, 0.5735], ["O", 0.6281, 0.6345, 0.4069], ["O", 0.0189, 0.6773, 0.8333], ["Ga", 0.2654, 0.1578, 0.9267], ["Ga", 0.491, 0.9661, 0.6066], ["Ga", 0.8418, 0.5, 0.6922], ["Ga", 0.1084, 0.8241, 0.4061], ["O", 0.5311, 0.4507, 0.4934], ["Ga", 0.6255, 0.1623, 0.1616], ["O", 0.3931, 0.0575, 0.945], ["O", 0.0143, 0.2209, 0.7763], ["O", 0.8796, 0.6833, 0.9999], ["O", 0.7739, 0.1225, 0.7912], ["O", 0.2449, 0.1749, 0.7682], ["O", 0.8766, 0.3576, 0.6458], ["O", 0.9474, 0.0772, 0.6395], ["O", 0.3116, 0.6879, 0.3664], ["O", 0.7442, 0.3229, 0.9446], ["Ga", 0.2574, 0.0412, 0.4903], ["O", 0.5544, 0.3083, 0.1161], ["Ga", 0.2204, 0.1133, 0.2219], ["Ga", 0.3972, 0.3063, 0.0816], ["Ga", 0.1004, 0.6057, 0.7206], ["O", 0.5637, 0.5103, 0.9208], ["O", 0.7614, 0.4779, 0.0952], ["O", 0.7686, 0.2265, 0.519], ["O", 0.8203, 0.6247, 0.247], ["Al", 0.4017, 0.6653, 0.2464], ["O", 0.1489, 0.2638, 0.9698], ["O", 0.5867, 0.625, 0.7001], ["O", 0.5091, 0.1571, 0.759], ["O", 0.45, 0.7332, 0.8807], ["O", 0.2252, 0.6984, 0.6956], ["O", 0.3063, 0.6969, 0.131], ["Ga", 0.859, 0.8679, 0.5489], ["O", 0.9096, 0.4667, 0.4136], ["O", 0.7352, 0.1587, 0.2649], ["O", 0.2243, 0.4908, 0.5221], ["Ga", 0.727, 0.97, 0.7433], ["Al", 0.7695, 0.1738, 0.9306], ["O", 0.8469, 0.7308, 0.4709], ["O", 0.4843, 0.5455, 0.2269], ["Al", 0.5919, 0.5831, 0.5521], ["O", 0.8315, 0.8522, 0.7043], ["O", 0.1413, 0.0433, 0.9498], ["O", 0.1642, 0.2561, 0.2974], ["O", 0.4001, 0.85, 0.6826], ["Ga", 0.2871, 0.4414, 0.6503], ["Ga", 0.7844, 0.3837, 0.4961], ["Al", 0.2613, 0.371, 0.2885], ["O", 0.8997, 0.1924, 0.0071], ["Ga", 0.0105, 0.2347, 0.2646], ["Al", 0.467, 0.0697, 0.3643], ["Ga", 0.4338, 0.6885, 0.7034], ["Ga", 0.9474, 0.6035, 0.4796], ["O", 0.62, 0.9465, 0.8602], ["O", 0.0867, 0.6006, 0.0927], ["O", 0.7062, 0.4048, 0.3419], ["Ga", 0.2405, 0.8509, 0.6579], ["Ga", 0.5725, 0.4926, 0.3425], ["O", 0.4618, 0.6819, 0.5441], ["O", 0.6413, 0.966, 0.6173], ["Ga", 0.3195, 0.7142, 0.9636], ["O", 0.6341, 0.7229, 0.0837], ["O", 0.2411, 0.8764, 0.4951], ["O", 0.5118, 0.898, 0.0637], ["O", 0.2947, 0.5577, 0.9629], ["O", 0.7918, 0.5387, 0.8251], ["Al", 0.9822, 0.0568, 0.4951], ["Ga", 0.0947, 0.9052, 0.8873], ["O", 0.3922, 0.3397, 0.3447], ["O", 0.9431, 0.1621, 0.3849], ["O", 0.702, 0.7384, 0.8695], ["Ga", 0.7462, 0.7223, 0.3491], ["O", 0.147, 0.9459, 0.7394], ["O", 0.5263, 0.1695, 0.4522], ["Ga", 0.8682, 0.7707, 0.8556], ["Ga", 0.194, 0.8248, 0.1425], ["Ga", 0.7689, 0.6454, 0.0981], ["O", 0.3232, 0.1675, 0.1091], ["O", 0.065, 0.1157, 0.1719], ["O", 0.7184, 0.8567, 0.2739], ["O", 0.086, 0.6684, 0.4386], ["O", 0.9266, 0.3536, 0.19], ["O", 0.0949, 0.8366, 0.2553]]}, "run_times": ["r²SCAN and HSE06 on the channel in our DFT code, 2 runs (3 to 12 atoms): 17 to 235 s each on 16 vCPUs (AMD EPYC, Intel Xeon).", "melt, quench and vibrations of the glass with PET-MAD, 6 runs (125 atoms): 2,249 to 2,821 s each on 4 vCPUs (AMD EPYC).", "r²SCAN relaxation of the glass in our DFT code, 6 runs (125 atoms): 115 to 425 s each on 16 vCPUs (AMD EPYC, Intel Xeon).", "levels of the glass in our DFT code, once with HSE06 and twice with dielectric-dependent PBE0, 6 runs (125 atoms): 427 to 849 s each on 16 vCPUs (AMD EPYC, Intel Xeon).", "melt and quench of the film with PET-MAD, 16 runs (187 atoms): 1,332 to 4,235 s each on 4 vCPUs (AMD EPYC, Intel Xeon).", "relaxation of the sheet on the film with PET-MAD and D3, 16 runs (223 atoms): 534 to 2,017 s each on 4 vCPUs (AMD EPYC).", "r²SCAN+rVV10 relaxation of the stack in our DFT code, 16 runs (223 atoms): 117 to 391 s each on 16 vCPUs (AMD EPYC, Intel Xeon)."]}